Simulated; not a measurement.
{"formula": "Ba3(BO3)P", "space_group": "P6_3/mmc", "property": "point defect", "of": {"defect": "Gd on Ba's site", "site": ["Ba", "2b", 0, 0, 0.25]}, "method": {"name": "HSE06 supercell at one k-point, with the atoms held where r²SCAN left them after a search in PBEsol, and corrected for its size, with the 4f electrons of Gd held in the core, as many as Gd³⁺ has", "program": "VASP 6.6.1, with our DFT code for the band gap and the permittivities, and pydefect 0.10.1 for the correction", "known_error": "This sort of defect wasn't checked systematically, but donors' levels deeper than 0.1 eV were 0.3 eV from measured ones on average, and anion vacancies' 0.5 eV; any level at which the 4f shell of Gd gains or loses an electron is missing, and so is any charge that needs one."}, "notes": ["Charges from +1 to −1 were calculated, in a supercell of 48 atoms whose images lie 9.6 Å apart. There, at one mean-value k-point, away from Γ, VASP relaxed twelve defect structures with PBEsol, and then, with r²SCAN, the best at each charge that the defect held. A relaxation stops, often at its first step in the second functional, once it is predicted to gain under 4 meV more in the first or 8 meV in the second, and that gain is counted. One that runs out of steps may have up to 50 meV left. The size correction (after Kumagai and Oba) uses a static permittivity of 14.5 to 15.4 by axis. Of two sites it is on the one that is lowest at a charge of +1, by 0.50 eV in PBEsol. Its other charges were started only there, and on another site its levels may differ.", "Only the nearest neighbours are listed, so longer bonds may be left out.", "A shallow level's depth isn't the hybrid's own, since the model takes its mass and permittivity from the study in r²SCAN.", "The remaining notes are on the crystal's structure and ground state.", "The gap in r²SCAN is typically 20 to 30% too narrow, by our tests."], "caution": "Some of these results are doubtful; see the notes after them.", "structure": {"cell": {"a": 5.515, "c": 13.615}, "sites": [["Ba", "2b", 0, 0, 0.25], ["Ba", "4f", "1/3", "2/3", 0.5989], ["B", "2c", "1/3", "2/3", 0.25], ["P", "2a", 0, 0, 0], ["O", "6h", 0.4785, 0.957, 0.25]], "relaxed_in": "r²SCAN", "starting_structure": "a measured one from the Crystallography Open Database"}, "values": {"host_band_gap_eV": 2.27, "stable_charges": [1, 0], "transition_levels": [{"charges": "+1/0", "above_valence_band_eV": 2.21, "below_conduction_band_eV": 0.06, "kind": "shallow donor"}]}, "ground_state": {"method": "r²SCAN", "program": "our DFT code", "energy_above_hull_meV_per_atom": 0, "magnetic_order": "none"}, "notes_on_the_results": {"notes": ["VASP then ran HSE06 on two of the defect's structures and on the perfect cell, with the atoms held. Those are the states that were stable in r²SCAN or might become so, and the hybrid hasn't tested any other charge. The valence-band top is the perfect cell's highest level, moved by r²SCAN's step from its k-point to the true top, and the gap of 2.3 eV is HSE06's by our DFT code.", "As the Fermi level rises through the gap, the defect's charge goes from +1 to 0. (+1/0) is shallow: no deeper state of its electron was found, and a hydrogen-like model with a calculated band mass of 0.92 free-electron masses binds it by roughly 0.057 eV. No negative state was found to be stable in the gap.", "Counting from the valence-band top, the study from r²SCAN's energies, in the same gap, has (+1/0) shallow, about 0.057 eV from the conduction-band bottom by a hydrogen-like model.", "At a charge of +1, it has 6 O at 2.56 Å, 3 B at 3.02 Å and 2 P at 3.04 to 3.22 Å, where Ba had 6 O at 2.76 Å, 3 B at 3.18 Å and 2 P at 3.40 Å.", "In HSE06 some of the charge is in a band at a charge of 0, so that state is left out.", "The 4f electrons of Gd are held in the core, so any band edge, level or trapping that they would bring is left out. At a charge of −1 the extra electrons spread widely from each of the search's usual starting structures that settled in PBEsol, whose conduction band lies too low. So four distorted starting structures were relaxed again at a k-point where that band lies 0.16 eV higher. None gave a settled structure with those electrons localised in the gap. A DX centre isn't ruled out.", "These further numbers aren't settled. A state at a charge of 0 isn't counted, since some of the charge is in a band. If it is counted, then by HSE06's own states, at +1 and 0, (+1/0) lies 0.02 eV below the conduction-band bottom. The energy of so spread an electron depends on the cell. At its one k-point, the perfect crystal's lowest empty level lies 0.20 eV above the conduction-band bottom, and the electron gains up to 0.12 eV by exchange with itself."]}, "run_times": {"this_property": ["Our DFT code, r²SCAN single point (16 atoms, 32 k-points): 7 s on 4 vCPUs (AMD EPYC).", "Our DFT code, HSE06 single point with band energies (16 atoms, 32 k-points, bands at 1 k-point): 40 s on 16 vCPUs (AMD EPYC).", "Our DFT code, r²SCAN single point with band energies (16 atoms, 81 k-points, bands at 4 k-points): 11 s on 4 vCPUs (AMD EPYC).", "Our DFT code, r²SCAN DFPT Γ-point phonons, permittivity and Born charges with their ground state (16 atoms, 50 k-points, further k-points of its own for the field's response): 51 s on 16 vCPUs (AMD EPYC).", "pydefect, finite-size charge corrections, 15 runs: 2 to 3 s each on 4 vCPUs, summing to 32 s.", "Its runs, timed or not, include those on the perfect crystal, and the semilocal search for the defect's structures."]}}